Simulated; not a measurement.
{"formula": "LiAuS", "space_group": "Fddd", "property": "lattice thermal conductivity", "of": {"temperature_K": 600}, "method": {"name": "the phonons' Boltzmann equation with three-phonon, four-phonon and isotope scattering, and wave-like tunnelling between branches, on forces from r²SCAN", "program": "The DFT code, phono3py 4.13 and FourPhonon 1.3, with our own scripts for the force constants", "known_error": "In our tests near 300 K, some in PBEsol, crystals that were too anharmonic for this method or had imaginary modes came out at 0.3 to 4 times the measured value."}, "notes": ["Wavevectors q are in the reciprocal axes of the conventional cell.", "The values leave out spin–orbit coupling.", "The remaining notes are on the crystal's structure and ground state.", "The gap in r²SCAN is typically 20 to 30% too narrow, by our tests.", "With spin–orbit coupling a gap in r²SCAN is usually too narrow, so it needn't be nearer the real one than the gap without."], "caution": "Some of these results are doubtful; see the notes after them.", "structure": {"origin_choice": 2, "cell": {"a": 9.052, "b": 8.986, "c": 11.246}, "sites": [["Li", "16g", 0.125, 0.125, 0.4767], ["Au", "16c", 0, 0, 0], ["S", "16f", 0.125, 0.4123, 0.125]], "relaxed_in": "r²SCAN", "starting_structure": "a measured one from the Crystallography Open Database"}, "values": {"conductivity_W_per_m_K": null}, "ground_state": {"method": "r²SCAN", "program": "dft", "energy_above_hull_meV_per_atom": 0, "magnetic_order": "none"}, "notes_on_the_results": {"notes": ["The conductivity isn't settled, since in displacements as large as thermal motion's at 600 K the cubic forces are 35.4% of the harmonic ones, and we trust force constants of the lattice at rest only up to 30%. The fitted force constants give no imaginary phonon.", "Its phonons' widths are on average 13.8% of their frequencies, where we trust this perturbation theory only up to 8%. Without four-phonon scattering, whose calculated rates are unsure once they are so high, the mean width would be 7.3%. The solution itself came to 0.82 W/(m K), as a mean over directions. That and the figures below may be far off, and count as no values. In our tests, crystals that were too anharmonic mostly came out at 0.4 to 0.9 times their measured conductivities, but CuI at 4 times. The force constants were fitted to the forces in 118 randomly displaced supercells, with Born charges found by perturbation theory with r²SCAN.", "By direction, the solution came to 0.83 W/(m K) along a, 0.63 along b and 0.98 along c.", "The heat capacity is 2.12 MJ/(m³ K). In displacements as large as classical thermal motion's, the cubic forces are 35% of the harmonic ones. The strongest bonds set that figure, which says little of a loosely held atom. Over all the modes, most of which carry little heat, the phonons' widths are on average 13.8% of their frequencies, and would be 7.3% without four-phonon scattering. Four-phonon collisions make 35% of the scattering of those that carry the heat.", "Half of the heat is carried by phonons below 33 cm⁻¹, and nine tenths below 114, in a spectrum that reaches 375 and whose widest gap runs from 181 to 202. Half is carried by free paths of over 4.7 nm, in modes that hold 2.1% of the heat capacity. Half is carried by phonons that are faster than 1.3 km/s, and half by those that live longer than 4.2 ps. These medians follow whichever modes still carry the heat, so more scattering can raise them.", "By frequency, in steps of 20 cm⁻¹ from zero, the shares of the heat are 27, 33, 10, 12, 5, 4, 2 and 2%, with 5% above 160. By branch, counted from the lowest at each wavevector, the first 6 carry 17, 25, 12, 10, 2 and 1%, and the other 30 together 32%.", "These are the 8 modes with the largest shares of the heat on this mesh of 700 wavevectors, each with its number of equivalent wavevectors, its frequency, speed and lifetime, and their joint share: branch 2 at q = (0, 0, 1/5), ×2, 10 cm⁻¹, 1.6 km/s, 68 ps, 2.7%; branch 2 at q = (1/5, 0, 0), ×2, 12 cm⁻¹, 1.6 km/s, 50 ps, 2.6%; branch 2 at q = (1/5, 1/7, 0), ×4, 14 cm⁻¹, 1.6 km/s, 28 ps, 2.1%; branch 3 at q = (0, 0, 1/5), ×2, 17 cm⁻¹, 2.8 km/s, 16 ps, 1.9%; branch 2 at q = (1/5, 1/7, 1/5), ×8, 16 cm⁻¹, 1.5 km/s, 15 ps, 1.7%; branch 1 at q = (0, 1/7, 1/5), ×4, 11 cm⁻¹, 1.3 km/s, 35 ps, 1.6%; branch 2 at q = (0, 1/7, 1/5), ×4, 12 cm⁻¹, 1.5 km/s, 27 ps, 1.6%; branch 3 at q = (0, 1/7, 0), ×2, 16 cm⁻¹, 2.9 km/s, 11 ps, 1.3%. The modes nearest Γ also stand for the longer waves that the mesh misses, so their shares, and those of the lowest frequencies, depend on the mesh. The four-phonon rates are sampled at random, so the lifetime and share of a mode that is scattered mostly that way can be far off.", "It would be 50% higher without four-phonon scattering, the same with one isotope of each element, and 1% higher by relaxation times. Tunnelling between modes gives 31% of it, or 0.25 W/(m K), which is left out of the shares of the heat above. Our own correction for the longest sound waves, which phono3py's mesh samples poorly, gives 7% of the conductivity. In grains of 100 nm, whose walls scatter every phonon, it is 0.75 W/(m K), or 91% as much. That includes 0.25 W/(m K) of tunnelling, which was calculated again with the walls' scattering added to the modes' widths. Of the heat in those grains, tunnelling aside, half is carried below 36 cm⁻¹ and nine tenths below 120, and the lowest three branches carry 50%. With tunnelling, the conductivity within such a grain is 0.76 W/(m K) along a, 0.58 along b and 0.89 along c. Tunnelling isn't calculated again for the mean values without four-phonon scattering and with one isotope of each element, but is held at 0.25 W/(m K).", "By the fitted force constants, the lowest optical mode at Γ is 23 cm⁻¹, with 96% of its kinetic energy on Au; and the lowest mode of the waves that double the cell, at q = (1/2, 1/2, 1/2), is 26 cm⁻¹, with 93% of its kinetic energy on Au. Under 40 cm⁻¹ the fit can be off by tens of cm⁻¹, and can hide a weak instability. A mode can be low because its atoms are heavy, so these shares needn't show which atom is held most loosely.", "At 600 K its phonons are strongly damped. Heat then also shifts their frequencies, which is left out, and can change the value by a third or more.", "A separate calculation of its harmonic spectrum, by frozen waves, found no imaginary mode at its own wavevectors.", "The remaining notes are on the crystal's structure and ground state.", "Learned potentials relaxed some other structures of this formula and put them higher, and DFT didn't calculate them, so one may still be lower."]}, "run_times": {"this_property": ["Drawing of randomly displaced supercells: 2 s on 4 vCPUs (AMD EPYC).", "r²SCAN single point, 110 runs: from 6 s (36 atoms, 12 k-points) to 25 s (60 atoms, 12 k-points) on 16 vCPUs (AMD EPYC), summing to 20 min.", "r²SCAN single point, 12 runs (36 atoms, 9 k-points): 19 to 23 s each on 4 vCPUs (AMD EPYC), summing to 4.1 min.", "r²SCAN DFPT permittivity and Born charges with their ground state (12 atoms, 75 k-points, 6×6×6 k-mesh for the density and further k-points of its own for the field's response): 43 s on 16 vCPUs (AMD EPYC).", "phono3py and FourPhonon, phonon Boltzmann transport with three-phonon scattering and randomly sampled four-phonon processes, after a fit of force constants to given forces (12 atoms, 700 three-phonon q-points): 4.3 min on 16 vCPUs (AMD EPYC).", "Together these used 7.1 vCPU-hours."]}}